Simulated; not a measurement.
{"formula": "CuScSnS4", "space_group": "Imma", "property": "elastic stiffness", "method": {"name": "r²SCAN, from the stresses under strains of about 1% with the atoms relaxed, at 0 K", "program": "dft", "known_error": "In our tests of r²SCAN on semiconductors and insulators without moments, the bulk modulus was typically 6% from the measured one (167 crystals), and the shear modulus 4%, mostly too high (57)."}, "notes": ["The constants are the independent ones, in Voigt's notation, with x along a and y in the plane of a and b.", "The first three moduli are a polycrystal's, as Hill's means of Reuss's and Voigt's bounds, and they give the sound speeds and the Debye temperature. The hydrostatic bulk modulus is a single crystal's, in the limit of zero pressure. The minimum conductivity is Cahill's estimate of what vibrations alone would carry in the same solid fully disordered, at high temperature, and isn't the crystal's.", "An elastically stable crystal can still have unstable vibrations.", "The values leave out spin–orbit coupling.", "The remaining notes are on the crystal's structure and ground state.", "r²SCAN puts Cu's and Ag's filled d levels too high, so such a compound's gap is typically 0.6 to 1.1 eV too narrow, and can close."], "structure": {"cell": {"a": 7.334, "b": 7.448, "c": 10.45}, "sites": [["Cu", "4e", 0, 0.25, 0.6342], ["Sc", "4c", 0.25, 0.25, 0.25], ["Sn", "4a", 0, 0, 0], ["S", "8h", 0, 0.0084, 0.2461], ["S", "8i", 0.2463, 0.25, 0.0006]], "relaxed_in": "r²SCAN", "starting_structure": "a calculated one from the Alexandria database"}, "values": {"bulk_modulus_GPa": 79.7, "shear_modulus_GPa": 36.5, "young_modulus_GPa": 95.0, "poisson_ratio": 0.3, "elastically_stable": true, "elastic_constants_GPa": {"C11": 129, "C12": 41.0, "C13": 58.7, "C22": 145, "C23": 65.6, "C33": 114, "C44": 48.1, "C55": 40.8, "C66": 26.1}, "density_g_per_cm3": 4.14, "hydrostatic_bulk_modulus_GPa": 79.6, "bulk_modulus_bounds_GPa": [79.6, 79.9], "shear_modulus_bounds_GPa": [35.1, 37.9], "universal_anisotropy_index": 0.4, "bulk_over_shear_modulus": 2.19, "young_moduli_along_x_y_z_GPa": [98.6, 107, 70.8], "linear_compressibilities_along_x_y_z_per_TPa": [4.63, 3.65, 4.28], "longitudinal_sound_speed_km_per_s": 5.57, "transverse_sound_speed_km_per_s": 2.97, "mean_sound_speed_km_per_s": 3.32, "debye_temperature_K": 362, "minimum_lattice_thermal_conductivity_W_per_m_K": 0.86}, "ground_state": {"method": "r²SCAN", "program": "dft", "energy_above_hull_meV_per_atom": 3, "magnetic_order": "none"}, "run_times": {"this_property": ["r²SCAN relaxation in a fixed cell for the elastic constants, 6 runs (14 atoms, 9×9×9 k-mesh): from 2.0 min (4 steps) to 2.6 min (5 steps) on 16 vCPUs (AMD EPYC), summing to 14 min."]}}